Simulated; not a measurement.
{"formula": "MoOCl3", "space_group": "P2_1/c", "property": "electronic permittivity and Born charges", "method": {"name": "HSE06 perturbation theory, with the ions held, on the structure from r²SCAN+U+rVV10 (U = 2.7 eV on Mo), in its magnetic order", "program": "dft", "known_error": "In our tests of HSE06 on 15 magnetic insulators, beside four in which it gave no value or didn't finish, the electronic permittivity was typically 6% from the measured one, and no crystal's mean error was much over 10%, except in two compounds of Eu, whose values were 20 and 51% too high, but no tested crystal was made of layers or chains or had a moment on a 4d or 5d metal."}, "notes": ["The indices and the reflectance, at normal incidence, hold well below the gap and above the vibrations, and the polarisability is by Clausius and Mossotti's relation. A single permittivity is a mean over directions, and the single index and the reflectance follow from the mean electronic permittivity. The principal indices are listed lowest first, and the birefringence is their spread.", "Tensors have x along a and y in the plane of a and b, and a Born tensor is that of the atom at its site's listed position, with a row for each direction of the field. An element's sites are numbered in the structure's order.", "The structure's stability wasn't tested in HSE06.", "The remaining notes are on the crystal's structure and ground state.", "A real form can lie above another if it is made at high pressure or temperature. DFT can also misrank two forms, as r²SCAN puts rutile above anatase, and hcp Co above bcc.", "r²SCAN+U+rVV10 can choose the wrong magnetic order, or give one to a crystal that really has none.", "A U can give moments to a compound with one d electron that really has none, as it does the metal SrVO₃, and VO₂, whose ions really pair."], "caution": "The crystal's structure or ground state is in some doubt; see the notes after the results.", "values": {"electronic_permittivity": 3.39, "refractive_index": 1.84, "principal_refractive_indices": [1.78, 1.79, 1.952], "birefringence": 0.172, "reflectance_below_the_gap": 0.088, "electronic_polarisability_Å3_per_formula_unit": 12.1, "electronic_permittivity_tensor": [[3.17, 0, -0.05], [0, 3.2, 0], [-0.05, 0, 3.81]], "born_charges_e": [{"site": "Mo", "mean": 3.5, "tensor": [[3.01, -0.06, -0.24], [-0.25, 3.15, 0.28], [-0.38, 0.27, 4.33]]}, {"site": "O", "mean": -0.92, "tensor": [[-1.09, 0.64, 0.32], [0.59, -1.02, -0.28], [0.39, -0.29, -0.64]]}, {"site": "Cl1", "mean": -0.87, "tensor": [[-0.45, 0.29, -0.17], [0.23, -0.69, -0.54], [-0.1, -0.7, -1.48]]}, {"site": "Cl2", "mean": -0.89, "tensor": [[-0.61, 0.11, -0.31], [0.09, -0.53, -0.41], [-0.48, -0.54, -1.53]]}, {"site": "Cl3", "mean": -0.81, "tensor": [[-0.86, 0.52, 0.41], [0.72, -0.9, -0.47], [0.56, -0.37, -0.68]]}]}, "structure": {"cell": {"a": 5.664, "b": 13.389, "c": 6.04, "beta": 92.32}, "sites": [["Mo", "4e", 0.0132, 0.1585, 0.3077], ["O", "4e", 0.1795, 0.5767, 0.1056], ["Cl", "4e", 0.1917, 0.6908, 0.5557], ["Cl", "4e", 0.2739, 0.1829, 0.6162], ["Cl", "4e", 0.289, 0.0622, 0.1413]], "relaxed_in": "r²SCAN+U+rVV10 (U = 2.7 eV on Mo)", "starting_structure": "a measured one from the Crystallography Open Database"}, "ground_state": {"method": "r²SCAN+U+rVV10", "program": "dft", "energy_above_hull_meV_per_atom": 27, "magnetic_order": "antiferromagnetic", "kind_of_order_is_decided_in_this_method": false}, "notes_on_the_results": {"notes": ["The remaining notes are on the crystal's structure and ground state.", "The crystal lies 27 meV per atom above another structure of this formula, one from our own calculations in space group P-42_1m.", "The magnetic order is undecided, since the lowest states are too close to rank with confidence.", "The gap depends on the order: in r²SCAN+U+rVV10 and on the same k-points, another state, with a net moment of 1.0 μB per formula unit, has a gap that is 0.06 eV narrower.", "The gap in r²SCAN+U+rVV10 may be too narrow, but a U on Mo or W can also open a gap in a crystal that is really a metal."]}, "run_times": {"this_property": ["HSE06 single point (20 atoms, 12 k-points, spin-polarised): 5.7 min on 16 vCPUs (Intel Xeon).", "HSE06 DFPT permittivity and Born charges with their ground state (20 atoms, 12 k-points, further k-points of its own for the field's response, spin-polarised): 7.6 min on 32 vCPUs (Intel Xeon).", "Together these used 5.6 vCPU-hours."]}}